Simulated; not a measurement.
{"formula": "Na2Cu2PuSe4", "space_group": "C2/m", "property": "orbital make-up of the electronic states", "method": {"name": "r²SCAN, with Löwdin's projections of the states", "program": "our DFT code", "known_error": "In our tests on 61 crystals, our DFT code and VASP agreed within 0.05 eV on a centre and 1 point on a share nine times in ten, but another choice of orbitals often changes a share by 10 to 60% of itself, and typically moves a centre by 0.1 eV, or by 0.3 for an early metal's d and 0.7 for a metal's p."}, "notes": ["Our DFT code projects the states on free atoms' orbitals, made orthogonal by Löwdin's method, and our own script averages over energy, so counts and shares are approximate.", "A shell's centre is the mean energy of the middle 80% of its filled states, over all its element's atoms, and its marks are the means around their 10% and 90% points. Its count includes its share of the bonds, so a formally empty shell has one too.", "Energies are from the Fermi level, and states are counted down to −12 eV, or −17 for Pu 6d and Se 4p. A shell may have gaps between its marks, so its centre is a mean and needn't be a level. Weight in a distant band can pull a mark far out, and the centre too.", "In reality the 5f states of Pu are much changed by spin–orbit coupling and by correlation, which are left out, so their figures are only a rough guide.", "Densities of states are of both spins, and are converged to about 5%, except beside narrow peaks and in dips. Those at the Fermi level are averaged over about 0.1 eV, so beside a steep edge they take in its tail.", "The rest of the states lies in shells that aren't named, such as most elements' outer s, or in no orbital, as between the atoms. Most metals' empty p shells aren't projected on, so their neighbours' counts and shares take in part of that weight.", "The d shell of Pu is wide enough to take in part of the neighbours' states, so its weight in the filled states and at the Fermi level can be too high.", "These states are calculated without spin–orbit coupling, which would split Se 4p.", "The remaining notes are on the crystal's structure and ground state.", "A partly filled 5f shell has several states in r²SCAN, and a calculation can end in one that is up to 0.1 eV per atom above the lowest, with another gap and another ranking of the magnetic orders.", "r²SCAN puts the filled 5f levels of plutonium too high and the empty ones too low, which can close a gap.", "r²SCAN can give a metal moments that are too large, or that the real one lacks, and can choose the wrong order."], "caution": "The crystal's structure or ground state is in some doubt; see the notes after the results.", "values": {"filled_shells": {"Cu 3d": {"electrons_per_atom": 9.7, "centre_eV": -2.27, "lower_mark_eV": -3.7, "upper_mark_eV": -1.0}, "Pu 6d": {"electrons_per_atom": 2.5, "centre_eV": null, "lower_mark_eV": null, "upper_mark_eV": -1.4}, "Pu 5f": {"electrons_per_atom": 5.2, "centre_eV": -1.53, "lower_mark_eV": -2.6, "upper_mark_eV": -0.6}, "Se 4p": {"electrons_per_atom": 4.7, "centre_eV": -2.97, "lower_mark_eV": -4.7, "upper_mark_eV": -0.9}}, "states_at_the_fermi_level_per_eV_per_atom": 0.45, "mean_states_per_eV_per_atom_in_ranges_from_the_fermi_level": {"−1.5 to 0 eV": 0.83, "−0.3 to 0 eV": 0.22, "0 to 0.3 eV": 0.51, "0 to 1.5 eV": 0.22}, "shares_at_the_fermi_level_percent": {"Pu 5f": 64, "Se 4p": 21, "Cu 3d": 13, "Pu 6d": 1, "the rest": 1}, "states_at_the_fermi_level_per_eV_per_atom_of_its_element": {"Cu 3d": 0.26, "Pu 6d": 0.045, "Pu 5f": 2.59, "Se 4p": 0.21}}, "structure": {"cell": {"a": 14.504, "b": 3.98, "c": 7.535, "beta": 112.41}, "sites": [["Na", "4i", 0.1324, 0, 0.5617], ["Cu", "4i", 0.3135, 0, 0.0021], ["Pu", "2a", 0, 0, 0], ["Se", "4i", 0.211, 0, 0.2071], ["Se", "4i", 0.4819, 0, 0.2533]], "relaxed_in": "r²SCAN", "starting_structure": "a calculated one from the Open Quantum Materials Database"}, "ground_state": {"method": "r²SCAN", "program": "our DFT code", "energy_above_hull_meV_per_atom": 0, "magnetic_order": "antiferromagnetic"}, "notes_on_the_results": {"notes": ["Part of Pu 6d lies far down, among the s bands, which pull its lower mark down to −13.1 eV, and can pull its centre too, which comes out at −4.76 eV, so neither is given as a value.", "Within 1.5 eV of the Fermi level the density of states, per eV and atom and averaged over about 0.1 eV, is highest (1.41) at the lower end of that range. Unaveraged, it is under 0.002, as in a gap or a very light band, from about +0.97 to +1.47 eV.", "The remaining notes are on the crystal's structure and ground state.", "The ground state's moments on plutonium are the spins alone, without the orbital moments that spin–orbit coupling brings. The real moments on plutonium, and their order, may be quite different, or they may vanish."]}, "run_times": {"this_property": ["Our DFT code, r²SCAN single point with density of states (18 atoms, 135 k-points, 765-point k-mesh for the density of states, spin-polarised): 3.9 min on 16 vCPUs (AMD EPYC)."]}}